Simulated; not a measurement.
{"step": "CH3CH2CH2CH2* → CH3CH2CH2CH* + H*", "face": "C54-TiSi₂(131)", "about": "Part of a network of reactions for the thermal atomic layer deposition of TiSi2 on itself. The slab was cut from the crystal at rev-vdW-DF2's lattice (a = 4.805, b = 8.267, c = 8.541 Å), and is 7.5 Å thick, with its lowest 50% of atoms held and Si and Ti outermost. In rev-vdW-DF2 its surface energy is 10% above that of the lowest face that was tried, (111), at chemical potentials midway between those of the film's equilibria with its two neighbouring solids. In rev-vdW-DF2's tests of this slab with Cl, CO and an adatom, a finer k-mesh than the energies' moved an energy of adsorption by up to 0.01 eV (0.8%), a wider cell (where the site was the same) by 0.008 eV (0.5%), and more held layers by 0.01 eV (0.7%), where the percentages are of those energies' mean size. By rev-vdW-DF2's static energies this ending would take up more Si even at the film's Si-poor limit, so a lone fragment here binds to a face that would probably be partly covered. The film is taken to be this form of the crystal, though it may grow in another, or be amorphous.", "method": "Plane-wave PAW DFT in our DFT code. rev-vdW-DF2 made the structures and vibrations, from starts that learned potentials proposed, and r²SCAN+rVV10, optB88-vdW and RPBE are single points on those structures. optB88-vdW is close kin to rev-vdW-DF2, so their agreement shows little, and RPBE has no dispersion, so it binds large fragments too weakly. A star marks what is adsorbed. Each fragment is alone in its cell on a clean face, where a film that grows is crowded and rough. Energies are electronic, with no zero-point energy unless they say so. The slab is Ti24Si48, with its lowest 36 atoms held, in a cell of 1.11 nm² by 25 Å, with a dipole correction. Its k-mesh is 2×2 shifted for structures and 3×3 shifted for energies, which are extrapolated from a Gaussian smearing of 0.2 eV. Each energy had a search for lower electronic states. rev-vdW-DF2's also tested for a magnet, and the other methods have spin only where it found one. Wavenumbers are with the slab held still, so by the reduced mass the stretch of a bond to one of its atoms is too low, by up to about half where that atom is much the lighter. Reactants and products are each at their lowest found, and apart, from runs that aren't among those timed here. Atoms count as bonded within 1.22 times the sum of their covalent radii plus 0.1 Å, and hollows of different stacking aren't told apart.", "search": "The learned potential PET-MAD began 18 scans and 40 guesses with the bonds half made, and refined the lowest, which it also tried at 24 other places. Another learned potential climbed from 32 copies of the lowest tops. DFT tried 4 of the lowest paths, and a lower one may exist. Moves between sites and conformers are taken to be faster than the step. One calculator jumped between all these structures, which is the likely cause of any warning on its trajectory's energy.", "known_errors": ["Against 15 barriers of small molecules on Ru, Rh, Ir and NiAl, derived from measurements (three are those of functionals that match molecular beams, one of them RPBE), the mean absolute error was 0.41 eV (46% of the mean size) in rev-vdW-DF2, 0.50 (55%) in r²SCAN+rVV10, 0.35 (39%) in optB88-vdW and 0.16 (18%) in RPBE. On average rev-vdW-DF2 put the 7 from the gas 0.56 eV (77%) too low, the 5 splittings on the surface 0.29 eV (31%) too low and the 3 recombinations 0.28 eV (22%) too high. In rev-vdW-DF2, 29 differences between them of over 0.2 eV (0.87 on average) were 58% off, and 86% had the right sign. So rev-vdW-DF2 missed our pass mark (0.2 eV and 25%, with differences under 50% off and 85% right in sign). RPBE met it. Trends between faces are barely tested. No measured case had a halogen, a precursor or a large ligand, or was on Mo or a silicide.", "A random 162 steps were searched again on PET-MAD alone, about three times as hard and from another seed. In rev-vdW-DF2 its top was over 0.1 eV lower (about 14% of a typical barrier) in 24, and that much higher in 11. Only 10 of the lower ones were converged saddles that lead to the products, and those were at most 0.5 eV lower.", "As a test of the program alone, VASP made r²SCAN+rVV10 single points on the same structures for 1099 steps of smaller fragments without spin. Its barriers differed from our DFT code's by a mean 0.004 eV (0.6% of their mean size), and by at most 0.03."], "outcome": "The top is a saddle that was converged on DFT's forces, with a negative curvature along its mode. DFT relaxations from its two sides gave the structures before and after it. Those could stop at 0.05 eV/Å, so either may be a shelf and no true minimum.", "top_above_the_reactants_eV": {"rev-vdW-DF2": 0.78, "r²SCAN+rVV10": 0.86, "optB88-vdW": 0.82, "RPBE": 0.85, "range": "0.08 eV, 10% of their mean size (0.08 eV without RPBE)"}, "reaction_energy_eV": {"rev-vdW-DF2": -0.05, "r²SCAN+rVV10": 0.0, "optB88-vdW": 0.0, "RPBE": 0.12, "range": "0.17 eV, of values near zero (0.05 eV without RPBE)", "signs": "differ, but only by RPBE's"}, "rates": {"about": "By transition-state theory, at kT/h over the highest in free energy of the top and the two sides, with no tunnelling, diffusion or count of equivalent paths. Where two fragments meet, a constant is per site, and is to be multiplied by both coverages. The adsorbate's atoms vibrate harmonically on a rigid slab, with imaginary modes and those under 50 cm⁻¹ raised to that, which understates the entropy of what is loosely bound.", "°C": [200, 300, 400], "forward": {"rev-vdW-DF2_zero_point_change_to_the_top_eV": -0.17, "rev-vdW-DF2_prefactor_over_the_top_at_300_°C_per_s": "8.9e+12", "log10_rate_constant_per_s": {"rev-vdW-DF2": [6.4, 7.6, 8.4], "r²SCAN+rVV10": [5.5, 6.9, 7.8], "optB88-vdW": [6.0, 7.3, 8.2], "RPBE": [5.6, 6.9, 7.9], "range": [0.9, 0.7, 0.6], "range_without_RPBE": [0.9, 0.7, 0.6]}}, "backward": {"rev-vdW-DF2_zero_point_change_to_the_top_eV": 0.0, "rev-vdW-DF2_prefactor_over_the_top_at_300_°C_per_s": "1.1e+13", "log10_rate_constant_per_s": {"rev-vdW-DF2": [4.2, 5.7, 6.8], "r²SCAN+rVV10": [3.8, 5.5, 6.6], "optB88-vdW": [4.3, 5.9, 7.0], "RPBE": [5.2, 6.6, 7.6], "range": [1.4, 1.1, 1.0], "range_without_RPBE": [0.5, 0.4, 0.4]}}}, "in_rev-vdW-DF2": {"apart": {"CH3CH2CH2CH2*": "C to 1 Si; C to 1 Ti; H to 1 Ti", "CH3CH2CH2CH*": "C to 1 Si and 2 Ti; H to 1 Ti (×2); C to 1 Ti", "H*": "H to 2 Ti"}, "along_the_path": {"before": {"eV_against_the_top_on_the_structures_mesh": -0.59, "parting_C1–H3_Å": 1.14, "bonded": "C to 1 Si and 1 Ti; H to 1 Ti (×2); C to 1 Ti"}, "top": {"eV_against_the_top_on_the_structures_mesh": 0.0, "parting_C1–H3_Å": 1.93, "bonded": "C to 1 Si and 1 Ti; H to 1 Si and 1 Ti; C to 1 Ti; H to 1 Ti"}, "after": {"eV_against_the_top_on_the_structures_mesh": -0.57, "parting_C1–H3_Å": 2.74, "bonded": "C to 1 Si and 1 Ti; H to 2 Ti; C to 1 Ti; H to 1 Ti"}}, "at_the_top": {"bonds_to_the_slab_Å": {"C1–Si(s)": [1.87], "C1–Ti(s)": [2.26], "H3–Si(s)": [1.64], "H3–Ti(s)": [1.82], "C4–Ti(s)": [2.51], "H6–Ti(s)": [1.98]}, "own_bonds_Å": {"C1–C4": 1.49, "C4–H6": 1.17, "C4–C7": 1.53, "C7–C10": 1.53}, "bader_charge_e": -1.45, "bader_charges_e": {"C1": -0.93, "C4": -0.02, "C7": 0.06, "C10": 0.03}, "work_function_eV": {"clean": 4.38, "with_it": 4.03}, "d_band_centre_of_the_bonded_atoms_when_clean_eV": 0.95, "largest_move_of_a_slab_atom_Å": 0.22, "wavenumbers_cm-1": "308i 43 51 104 176 217 248 286 338 433 646 711 774 835 875 1014 1053 1060 1075 1156 1198 1253 1263 1277 1318 1323 1366 1432 1449 1452 1538 2218 2893 2927 2933 2961 2996 3014 3015", "structure_Å": "C1 0.00 0.00 1.53; H2 -0.52 -0.78 2.10; H3 0.53 -1.66 0.70; C4 1.16 0.63 2.24; H5 1.04 1.73 2.37; H6 2.13 0.65 1.59; C7 1.57 -0.04 3.55; H8 1.64 -1.13 3.38; H9 0.76 0.12 4.28; C10 2.90 0.49 4.08; H11 2.85 1.58 4.24; H12 3.71 0.29 3.37; H13 3.16 0.02 5.04; Si(s) -0.95 0.81 0.15; Ti(s) 1.59 -0.36 -0.03; Si(s) 0.09 -2.45 -0.67"}}, "run_times": ["a search for a fragment's poses with the learned potential PET-MAD (85 atoms): 389 s on 16 vCPUs (Intel Xeon).", "a search for a step's saddles with the learned potential PET-MAD (85 atoms): 1,145 s on 16 vCPUs (AMD EPYC).", "rev-vdW-DF2 search for a saddle and its ends in our DFT code, with the learned potential PET-MAD choosing the steps, 2 runs (85 atoms): 973 to 1,124 s each on 16 vCPUs (Intel Xeon).", "rev-vdW-DF2 relaxation of a slab in our DFT code (72 atoms): 31 s on 16 vCPUs (AMD EPYC).", "rev-vdW-DF2 single point on a slab in our DFT code, with a search for lower electronic states, 3 runs (72 to 85 atoms): 14 to 344 s each on 16 vCPUs (AMD EPYC).", "r²SCAN+rVV10 single point on a slab in our DFT code, with a search for lower electronic states, 2 runs (72 to 85 atoms): 104 to 127 s each on 16 vCPUs (AMD EPYC).", "optB88-vdW single point on a slab in our DFT code, with a search for lower electronic states, 2 runs (72 to 85 atoms): 31 to 64 s each on 16 vCPUs (AMD EPYC, Intel Xeon).", "RPBE single point on a slab in our DFT code, with a search for lower electronic states, 2 runs (72 to 85 atoms): 40 to 120 s each on 16 vCPUs (Intel Xeon).", "searches for saddles and their ends with a learned potential, and not DFT (85 atoms): 28 s on one shared H100.", "rev-vdW-DF2 force constants of an adsorbate by finite differences in our DFT code, 3 runs (85 atoms): 419 to 790 s each on 16 vCPUs (Intel Xeon)."]}